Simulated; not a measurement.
{"what": "The least recoil energy that knocks MoH off a surface, as in sputtering and in the ion step of plasma atomic layer etching", "surface": "a monolayer of MoS₂, then modified (added H: 8 in the cell, or 5.7 per nm²)", "kick": "It's given to the group MoH, led by its Mo, with ligands that it shared with its neighbours, along the outward normal.", "series": "Other records change the material, its ending, the modifier, its coverage, the kicked atoms or the angle.", "method": "Born–Oppenheimer molecular dynamics in plane-wave PAW DFT, with r²SCAN in VASP, a cutoff of 400 eV and no dipole correction. It has Γ alone, Gaussian smearing of 0.08 eV, whose free energy it follows, and the PAW files H, Mo and S.", "search": "The kicked atoms are given one common velocity, and the rest start still, at 0 K. Velocity Verlet moves them on VASP's forces, with no thermostat and a time step that keeps each move under about 0.1 Å. As bonds stretch, the electrons are solved again from spin-polarised starts, and a lower state is taken. A trial near the threshold then goes back to about where that state became the lower. The energy that it still gains is added to the outward motion of the kicked atoms and their ligands. A trial ends once the leading atom has turned back, or has come clear, with whatever it carries, by 2.5 Å more than the covalent radii's sum and at least 4 Å, or by 0.8 Å less once it's over the whole slab and pulled by under 0.2 eV/Å. One that does neither in 1.6 ps or 700 steps, or that nears the slab's next image, counts as not leaving. One that is clear counts as leaving if it has energy to spare. That is its kinetic energy along the normal, less the binding that remains and the numerical drift of the total energy, of which a hot molecule, or one with atoms that weren't kicked, is charged only its rise's share. The binding comes from the slab and the fragment calculated apart, each neutral and as it stands. Kicks are tried until one that takes it off and one that doesn't lie within 6%. That assumes that a stronger kick never does less, which can fail where the atom runs into others or can take them with it. Where that seemed likely, a weaker kick was tried too.", "limits": "This is one site and one direction, and counts only the first flight. What leaves is taken to be neutral, and the electrons stay in their lowest state that was found. Their total spin is free to change, which a real flight may be too quick for, and would then cost more. There are no vibrations, which would spread the threshold, and no spin–orbit coupling, which would lower it for a heavy open-shell atom. It isn't the ion energy at which sputtering begins, since an ion passes on only part of its energy, and that has to be turned outwards.", "check_against_measurements": "Three thresholds in r²SCAN were checked against electron-beam damage. A threshold's largest part is the energy to free an atom, which was checked by 24 elements' cohesive energies, without zero-point or spin–orbit terms. In r²SCAN those are a mean of 0.36 eV (6%) off, and the differences between elements 0.51 eV (25%), of which 94% have the right sign. The three thresholds meet the marks that were set beforehand, and those differences miss theirs, of 20%. Neither check has a surface of this sort, so it's unchecked.", "slab": "Mo₁₆H₈S₃₂, over 140 Å². The sheet has the bulk crystal's lattice, and hangs free. The modified layer is the lowest, in r²SCAN+rVV10 in our DFT code, of those that learned potentials proposed after 20,837 trial structures. A plasma leaves a layer that is less ordered, and often thicker. Its lattice is r²SCAN+rVV10's, from our DFT code. Its free atoms were relaxed in r²SCAN in VASP, to a largest force of 0.04 eV/Å.", "threshold_in_r²SCAN": {"eV": 10.9, "between_eV": [10.65, 11.13], "found": "as the middle of those two kicks, to within 2.2%", "the_Mo_leaves_just_above_it_as": "MoH₂(SH)₂"}, "the_kicked_atoms": {"about": "In r²SCAN, before the kick. Bonds are judged by distance, up to 1.25 times the covalent radii's sum, but none is counted between a compound's cations, and only one for an H on a non-metal. Bader's charges scatter by about 0.1 e between like atoms.", "kicked_mass_Da": 97.0, "depth_of_the_Mo_under_the_highest_atom_Å": 3.39, "bonds_to_the_rest_Å": {"Mo–S": [2.33, 2.34, 2.35, 3.14, 3.2], "Mo–H": [1.9, 1.9]}, "bonds_within_the_group_Å": {"Mo–H": [1.64]}, "in_the_way": "Going straight, a kicked Mo would pass 2.08 Å from S 41. They're 3.20 Å apart at rest, and their covalent radii sum to 2.59. So it probably has to squeeze past, and the threshold may not be a measure of its bonds alone.", "Bader_charges_e": {"the_kicked_Mo": 0.99, "the_whole_group": 0.81, "mean_of_the_atoms_that_hold_it": {"H": -0.31, "S": -0.44}}, "the_slab's_gap_on_these_k_points_eV": 0.42}, "frozen_removal_energy": {"about": "The energy to take the kicked atoms far away with every atom frozen, theirs and the slab's, as single points on the r²SCAN structure. The slab and the free atoms are each neutral, and each the lowest that a few starting spins led to. The other methods start from r²SCAN's electronic states, and only rVV10 has long-range dispersion. Nothing relaxes, so it's more than a desorption energy.", "eV": {"r²SCAN": 7.07, "r²SCAN+rVV10": 7.44, "PBEsol": 8.77, "RPBE": 6.52, "HSE06": 6.76}, "the_methods": "agree that it costs energy", "spread_eV": 2.24, "spread_%_of_r²SCAN's": 31.7, "moments_in_r²SCAN_μB": {"free MoH": 5, "the slab that is left": 1.0}}, "trials_in_r²SCAN": [{"kick_eV": 9.053, "outcome": "the Mo turned back", "after_fs": 110, "steps_calculated": 57, "highest_rise_of_the_group's_centre_Å": 1.6, "drift_of_the_total_energy_%_of_the_kick": 0.0}, {"kick_eV": 10.19, "outcome": "the Mo turned back", "after_fs": 322, "steps_calculated": 224, "highest_rise_of_the_group's_centre_Å": 4.64, "gained_by_changes_of_spin_state_eV": 0.31, "drift_of_the_total_energy_%_of_the_kick": -0.3}, {"kick_eV": 10.65, "outcome": "MoH₂ hadn't come clear when the time ran out, though any bonds to the slab were stretched far or broken", "after_fs": 714, "steps_calculated": 701, "highest_rise_of_the_group's_centre_Å": 6.65, "gained_by_changes_of_spin_state_eV": 0.12, "drift_of_the_total_energy_%_of_the_kick": -1.4}, {"kick_eV": 11.13, "outcome": "MoH₂(SH)₂ leaves", "after_fs": 356, "steps_calculated": 396, "highest_rise_of_the_group's_centre_Å": 6.48, "kinetic_energy_along_the_normal_eV": 1.47, "binding_that_remains_eV": 0.18, "spare_eV": 1.3, "gained_by_changes_of_spin_state_eV": 0.34, "drift_of_the_total_energy_%_of_the_kick": -0.5}, {"kick_eV": 11.78, "outcome": "MoH₂(SH)₂ leaves", "after_fs": 386, "steps_calculated": 426, "highest_rise_of_the_group's_centre_Å": 6.94, "kinetic_energy_along_the_normal_eV": 1.26, "binding_that_remains_eV": 0.1, "spare_eV": 1.2, "gained_by_changes_of_spin_state_eV": 0.02, "drift_of_the_total_energy_%_of_the_kick": -1.7}, {"kick_eV": 12.74, "outcome": "MoH(SH)₂ leaves", "after_fs": 319, "steps_calculated": 321, "highest_rise_of_the_group's_centre_Å": 7.0, "kinetic_energy_along_the_normal_eV": 1.96, "binding_that_remains_eV": 0.13, "spare_eV": 1.85, "gained_by_changes_of_spin_state_eV": 0.06, "drift_of_the_total_energy_%_of_the_kick": -0.4}], "tests_of_the_method": {"The frozen removal energy in r²SCAN on a shifted 2×2 mesh": {"eV": 6.92, "difference_eV": -0.15, "difference_%": -2.1}}, "structure": {"about": "In Å, with atoms counted from 0.", "cell": [[12.693, 0.0, 0.0], [-6.346, 10.992, 0.0], [0.0, 0.0, 18.4]], "symbols": ["S", "S", "S", "S", "S", "S", "S", "S", "S", "S", "S", "S", "S", "S", "S", "S", "Mo", "Mo", "Mo", "Mo", "Mo", "Mo", "Mo", "Mo", "Mo", "Mo", "Mo", "Mo", "Mo", "Mo", "Mo", "Mo", "S", "S", "S", "S", "S", "S", "S", "S", "S", "S", "S", "S", "S", "S", "S", "S", "H", "H", "H", "H", "H", "H", "H", "H"], "positions": [[1.596, 0.907, 2.037], [0.012, 3.654, 2.029], [-1.588, 6.354, 2.007], [-3.172, 9.157, 2.036], [4.616, 0.832, 1.764], [3.147, 3.609, 2.088], [1.597, 6.376, 1.933], [-0.077, 9.19, 2.048], [8.116, 0.776, 1.842], [6.341, 3.836, 1.886], [4.756, 6.365, 2.042], [3.19, 9.147, 2.011], [11.114, 0.894, 2.03], [9.524, 3.637, 2.052], [7.941, 6.381, 2.042], [6.361, 9.135, 2.01], [-0.012, 1.822, 3.57], [-1.572, 4.545, 3.594], [-3.174, 7.297, 3.586], [-4.772, 10.055, 3.587], [3.262, 1.676, 3.628], [1.558, 4.633, 3.597], [0.05, 7.239, 3.593], [-1.676, 10.292, 3.621], [6.361, 1.765, 3.007], [4.793, 4.546, 3.629], [3.169, 7.29, 3.573], [1.594, 10.124, 3.595], [9.505, 1.75, 3.607], [7.894, 4.56, 3.626], [6.348, 7.314, 3.583], [4.786, 10.047, 3.573], [1.539, 0.903, 5.14], [0.01, 3.638, 5.139], [-1.589, 6.353, 5.173], [-3.208, 9.122, 5.16], [4.571, 0.819, 5.586], [3.112, 3.633, 5.162], [1.608, 6.39, 5.246], [-0.057, 9.183, 5.157], [8.115, 0.776, 5.418], [6.344, 3.846, 5.438], [4.745, 6.41, 5.134], [3.208, 9.144, 5.138], [11.142, 0.887, 5.123], [9.559, 3.644, 5.178], [7.947, 6.419, 5.14], [6.348, 9.137, 5.149], [6.337, 4.902, 6.305], [-1.509, 8.208, 3.603], [6.306, 1.63, 4.641], [7.812, 2.653, 3.845], [9.05, 0.212, 6.257], [3.621, 0.266, 6.393], [4.905, 2.641, 3.855], [1.593, 8.242, 3.576]], "held_atoms": [], "kicked_atoms": [24, 50], "direction_of_the_kick": [0, 0, 1], "moves_of_over_0.2_Å_by_the_end_of_the_trial_at_11.13_eV": {"S 0": [-0.03, 0.03, 0.46], "S 1": [-0.1, -0.11, 0.55], "S 2": [-0.01, 0.02, 0.51], "S 3": [-0.08, -0.09, 0.39], "S 4": [0.3, 0.3, 0.73], "S 5": [-0.16, 0.1, 0.26], "S 6": [-0.03, -0.01, 0.43], "S 7": [0.1, 0.05, 0.24], "S 9": [-0.04, 0.0, 0.22], "S 10": [0.05, 0.16, 0.31], "S 11": [0.1, -0.07, 0.37], "S 12": [0.23, -0.05, 0.33], "S 13": [0.11, 0.06, 0.28], "S 14": [-0.01, 0.04, 0.37], "S 15": [0.14, -0.04, 0.51], "Mo 16": [0.01, -0.12, 0.55], "Mo 17": [-0.05, -0.01, 0.5], "Mo 18": [-0.08, -0.03, 0.51], "Mo 19": [0.08, 0.06, 0.48], "Mo 20": [-0.07, 0.2, 0.25], "Mo 21": [-0.08, -0.06, 0.43], "Mo 22": [-0.02, 0.15, 0.34], "Mo 24": [-0.24, -0.64, 6.49], "Mo 25": [-0.12, 0.1, 0.16], "Mo 26": [0.0, 0.01, 0.41], "Mo 27": [0.15, 0.11, 0.11], "Mo 30": [0.03, -0.06, 0.47], "Mo 31": [0.03, -0.03, 0.38], "S 32": [0.16, 0.02, 0.48], "S 33": [-0.09, -0.08, 0.5], "S 34": [0.03, 0.06, 0.47], "S 35": [0.17, 0.24, 0.39], "S 36": [-0.37, 0.62, 2.85], "S 37": [0.06, 0.04, 0.32], "S 38": [-0.05, 0.04, 0.34], "S 39": [0.13, 0.35, 0.2], "S 40": [0.18, 0.74, 3.35], "S 41": [-0.04, -0.55, -0.15], "S 42": [-0.05, -0.04, 0.39], "S 43": [-0.08, 0.15, 0.31], "S 44": [-0.17, -0.07, 0.36], "S 45": [-0.16, -0.24, 0.23], "S 46": [-0.01, -0.23, 0.43], "S 47": [0.02, -0.02, 0.43], "H 48": [-0.11, -1.12, 0.24], "H 49": [-0.1, 0.04, 0.42], "H 50": [-0.81, 0.71, 5.69], "H 51": [-0.08, -0.03, -0.2], "H 52": [-0.85, 0.06, 1.99], "H 53": [0.14, -0.11, 2.02], "H 54": [1.69, -1.7, 7.23], "H 55": [0.01, 0.05, 0.31]}}, "run_times": ["r²SCAN relaxation in VASP (56 atoms): 2,072 s on 16 vCPUs (AMD EPYC).", "single point in VASP (r²SCAN), 7 runs (49 to 56 atoms): 96 to 665 s each on 16 vCPUs (AMD EPYC, Intel Xeon).", "single points of a free atom or molecule in VASP, in several spin states (r²SCAN), 4 runs (2 to 7 atoms): 290 to 384 s each on 16 vCPUs (AMD EPYC, Intel Xeon).", "a leg of a r²SCAN trajectory in VASP, 34 runs (56 atoms): 712 to 4,781 s each on 16 vCPUs (AMD EPYC, Intel Xeon).", "single points in VASP (r²SCAN, r²SCAN+rVV10, PBEsol, RPBE), 2 runs (54 to 56 atoms): 153 to 450 s each on 16 vCPUs (AMD EPYC, Intel Xeon).", "single points of a free atom or molecule in VASP, in several spin states (r²SCAN, r²SCAN+rVV10, PBEsol, RPBE) (2 atoms): 379 s on 16 vCPUs (Intel Xeon).", "r²SCAN single point in VASP, with Bader's charges by critic2 (56 atoms): 160 s on 16 vCPUs (AMD EPYC).", "single points in VASP (r²SCAN, HSE06), 2 runs (54 to 56 atoms): 288 to 1,099 s each on 16 vCPUs (AMD EPYC).", "single points of a free atom or molecule in VASP, in several spin states (r²SCAN, HSE06) (2 atoms): 270 s on 16 vCPUs (AMD EPYC)."]}